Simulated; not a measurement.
{"formula": "VO(PO4)", "space_group": "C2/c", "property": "electric field gradients and quadrupole couplings", "method": {"name": "r²SCAN", "program": "dft", "known_error": "In our tests on 74 crystals, 83 quadrupole couplings of various elements lay typically 10% from the measured ones, and within 25% four times in five, though small ones can be far off."}, "notes": ["The gradients are for atoms at rest. Vzz is the tensor's principal value of largest size. A coupling is the size of eQVzz/h, for the isotope's tabulated quadrupole moment Q (Stone, IAEA, INDC(NDS)-0833, 2021). A site's number counts its element's sites in the structure's order.", "The remaining notes are on the crystal's structure and ground state.", "The gap in r²SCAN is typically 20 to 30% too narrow, by our tests."], "caution": "Some of these results are doubtful; see the notes after them.", "values": {"sites": {"V": {"Vzz_1e21_V_per_m2": -8.45, "asymmetry": 0.26, "Vzz_axis": "towards a neighbouring O", "isotope": "51V", "quadrupole_coupling_size_MHz": 10.6, "highest_NQR_line_MHz": 2.26}, "P": {"Vzz_1e21_V_per_m2": 1.42, "asymmetry": 0.67}, "O1": {"Vzz_1e21_V_per_m2": 0.94, "asymmetry": 0.94, "isotope": "17O", "quadrupole_coupling_size_MHz": 0.579, "highest_NQR_line_MHz": 0.155}, "O2": {"Vzz_1e21_V_per_m2": 9.09, "asymmetry": 0.02, "isotope": "17O", "quadrupole_coupling_size_MHz": 5.63, "highest_NQR_line_MHz": 1.69}, "O3": {"Vzz_1e21_V_per_m2": 10.0, "asymmetry": 0.19, "isotope": "17O", "quadrupole_coupling_size_MHz": 6.22, "highest_NQR_line_MHz": 1.85}}}, "structure": {"cell": {"a": 7.15, "b": 7.192, "c": 6.976, "beta": 118.98}, "sites": [["V", "4a", 0, 0, 0], ["P", "4e", 0, 0.376, 0.25], ["O", "4e", 0, 0.9404, 0.25], ["O", "8f", -0.0004, 0.2517, 0.0697], ["O", "8f", 0.1964, 0.5009, 0.3483]], "relaxed_in": "r²SCAN", "starting_structure": "a calculated one from the Materials Project"}, "ground_state": {"method": "r²SCAN", "program": "dft", "energy_above_hull_meV_per_atom": 74, "magnetic_order": "none"}, "notes_on_the_results": {"notes": ["By Löwdin's projections, V's d orbitals hold 3.08 electrons, and dxy + dx²−y² − (dxz + dyz)/2 − dz² is −0.19, with z along the axis of Vzz. These counts move charge from anions to cations, so they compare only between sites with like neighbours, and to about 0.03 electron. A positive imbalance makes Vzz more positive, but uneven p orbitals, which aren't counted, often outweigh it.", "Where the asymmetry is near 1, Vzz's sign and axis say little.", "The remaining notes are on the crystal's structure and ground state.", "The crystal lies 74 meV per atom above another structure of this formula, a measured one (COD 1526138) in space group Pnma."]}, "run_times": {"this_property": ["r²SCAN single point with electric field gradients (14 atoms, 243 k-points): 15 s on 4 vCPUs (AMD EPYC).", "r²SCAN single point (14 atoms, 243 k-points): 21 s on 4 vCPUs (AMD EPYC).", "Together these used 2.4 vCPU-minutes."]}}